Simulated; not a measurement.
{"property": "capture of carriers at a defect's level", "host": "monoclinic HfO₂", "formula": "HfO2", "space_group": "P2_1/c", "defect": "Nb on a site of Hf next to Sr on a site of Hf", "symbol": "Nb_Hf–Sr_Hf", "level": "(0/-1)", "series": ["Capture at the levels of Nb_Hf–Sr_Hf in monoclinic HfO₂", "Capture at the (0/-1) level of Nb_Hf in monoclinic HfO₂, alone and with a neighbouring defect", "Capture at the (0/-1) level of Sr_Hf in monoclinic HfO₂, alone and with a neighbouring defect"], "method": "Every value is calculated by DFT, and not measured, in our plane-wave PAW DFT code. Each is under its method's name: the screened hybrid HSE06; DD-r²SCAN, which is r²SCAN with a share of 1/ε∞ = 0.22 of unscreened exact exchange; the middle-range hybrid HISS; or plain r²SCAN, whose gap is too narrow. The cell has 144 sites, on r²SCAN's lattice, with one mean-value k-point and smooth cutoffs centred on 510 eV (HSE06 and HISS) and 540 eV (DD-r²SCAN and r²SCAN). Each charge's start came from a search of many sites, shapes and spins in r²SCAN and HSE06, on an earlier build. HSE06 relaxed those starts. To find two states that a downhill path joins, one charge's structure is then given the other charge and relaxed. Each method relaxed both states at those spins, and followed each along the line through the minima, with closed shells kept unpolarised. Lower electronic states were searched for at both minima's structures, and not at the other points. The points take a looser SCF tolerance than the default, which moved a test's energy by under 0.2 meV. Where the carrier leaves its orbital on the defect, the difference of the two curves is extended as a straight line. Levels have Kumagai and Oba's correction (Phys. Rev. B 89, 195205), and count from that method's own band edges. The ions beyond the cell are added, as a second vibration that a point charge displaces, to the relaxation energies, Huang–Rhys factors, light, barriers and cross-sections. Cross-sections follow Alkauskas, Yan and Van de Walle (Phys. Rev. B 90, 075202), on each method's anharmonic curves. All take HSE06's electron–phonon coupling with the bands within 26 meV of the edge, uncorrected for the cell's charge, and a point charge's Sommerfeld factor at HSE06's harmonic mean mass. That analysis is by our own code. There is no spin–orbit coupling, dispersion term, vibrational entropy or narrowing of the gap by vibrations.", "lab_check": {"result": "This kind missed most of the marks that were set before it was compared with measurements. Only its levels passed. The figures are HSE06's, mostly for Si, Ge and GaN, and no gate oxide or silicon nitride was checked.", "levels": "Passed in HSE06 and DD-r²SCAN, and missed in the other two. 55 of 57 were found, and missed by 0.13 eV on average (10% of the gap), and by up to 0.67. DD-r²SCAN's missed by 0.13, HISS's by 0.18 and r²SCAN's by 0.28. Differences within a host missed by 0.14 eV, which is 90% of their mean size, though those over 0.2 eV had the right sign in 93% of pairs. The only three in oxides (Ga₂O₃ and ZnO) were all about 0.4 eV too shallow (34 to 71% of their depth). HSE06's gaps of GaN and AlN are 8% too narrow, and the other hybrids' 5 to 16% too wide. Oxides' gaps may be further off.", "relaxation_energies": "Missed. 20 were too large by 0.17 eV on average (53% of the measured mean), as an offset and not a factor, and the other hybrids' were larger still. In GaN about 0.07 eV of that comes from how the measured ones are defined. Changes within a host were good to 28%, and those over 0.1 eV had the right sign in 96% of pairs. Ten phonon energies were 37% too low, largely as they leave out the ions beyond the cell.", "light": "Missed. All 16 energies were too low, by 0.45 eV on average (17%; DD-r²SCAN's missed by 12% and HISS's by 11%) and by up to 1.3 in ZnO, though changes over 0.2 eV within a host all had the right sign. Ten widths in GaN were within 11% on average, but their order was unreliable.", "cross_sections": "Missed badly. 30 of 44 got a value. The 16 that release under three times their relaxation energy were off by a median factor of 10, and by up to 10⁵. The other 14 were off by a median factor of about 6,000, and by up to 10¹⁰ or more, nearly all too low, as were all 7 at attractive centres.", "barriers": "Missed. The cross-sections' own had a value for only 11, which missed by 0.02 eV on average, or as much as their size. Of the 16 classical barriers on the curves, 8 were under 0.1 eV, and the rest were 0.12 to 2.3 eV. So a high barrier or a small cross-section here doesn't show that the real capture is slow."}, "known_error": "A random sample, of 69 levels of 25 defects, was repeated in HSE06 in a cell about twice as large, at one k-point. In gaps over 2 eV the levels moved by 0.3% of the gap on average, the relaxation energies by 1.5% of their mean and the barriers by 5% of theirs. In narrower gaps those were 1.3%, 7% and 27%, the last mostly in a few cases. Cross-sections typically moved under twofold, but at worst by over 10⁵ (in Ge). By the later, fuller set of those repeats, about one in nine distances between the minima, and one in seven Huang–Rhys factors, moved by 10% or more. Searching 26 crossings in all coordinates changed their barriers by about 20% of their mean, and lowered 5 by over 0.1 eV. In a small cell, VASP's HSE06 repeated 172 sums of the two relaxation energies to 0.3% of their mean in the wider gaps, and to 0.5% in the narrower. In one more it ended in another electronic state, and was 55% higher. A barrier that rests on an extended curve is rough. Searching 61 defects again, with three times the random moves, found a lower state at 7 of their 183 stable charges (4%).", "definitions": "Q is the mass-weighted distance along the straight line from the higher charge's minimum (x = 0) to the lower's (x = 1). A charge's relaxation energy is its energy at the other's structure above its own minimum. Its phonon energy is from the cell's curvature along Q about that minimum, and its Huang–Rhys factor counts the phonons in its relaxation. A barrier on the curves is the least classical energy at which the two states meet, with the carrier at its band's edge. Tunnelling or a crossing off the line can make a real activation energy far lower, and a repulsive centre's field adds to it. Marcus's is (released − λ)²/4λ, for the mean relaxation energy λ, where the two are within twofold. A capture is inverted if it releases more than the final charge's relaxation energy. Light's energies are vertical ones, between the level and that band's edge. They're given where they lie in the gap and both charges keep the carrier on the defect, and don't show that it glows. A width is at half height, for a Gaussian. It takes one vibration along the line for all those in the cell, and so is narrower than they would give wherever soft and stiff ones both take part. A cross-section is for direct capture by many phonons alone, into one final structure, and is the coefficient over √(3kT/m), with the density-of-states mass. It leaves out capture through excited or hydrogen-like states, other vibrations, Auger capture and light, so a real one can be far larger. The carrier is taken to be in its band, though many oxides trap holes by themselves. A host's atom between the sites, with an empty site beside it, has sometimes just swung aside by about 1 Å, with its bonds whole. A small v is a vacancy.", "notes_with_values_in_HSE06_unless_they_name_another_method": ["In this host HSE06 traps a hole with no defect, about 0.11 eV from its band's edge. So a defect binds one only by as much as its level is deeper than that.", "Some of these results are doubtful; see the notes after them."], "band_gap_eV": {"HSE06": 5.72, "DD-r²SCAN": 6.58, "HISS": 6.58, "r²SCAN": 4.59}, "level_above_valence_band_eV": {"HSE06": 0.97, "DD-r²SCAN": 1.42, "HISS": 1.42, "r²SCAN": 0.31}, "distance_between_the_minima_u½Å": {"HSE06": 3.67, "DD-r²SCAN": 3.65, "HISS": 3.57, "r²SCAN": 3.51}, "longest_move_of_an_atom_Å": {"HSE06": 0.26, "DD-r²SCAN": 0.26, "HISS": 0.26, "r²SCAN": 0.24}, "part_of_each_relaxation_energy_from_ions_beyond_the_cell_eV": 0.28, "states": [{"charge": 0, "net_spin_μB": 1, "structure_in_HSE06": "One Nb lies on a 7-fold site of Hf, with 7 O at 1.83 to 2.26 Å. One Sr lies on a 7-fold site of Hf, with 7 O at 2.32 to 2.46 Å. Those two atoms are 3.95 Å apart.", "relaxation_is_a_rough_one_from_an_extended_curve_in": "HSE06, DD-r²SCAN and r²SCAN", "relaxation_energy_eV": {"HSE06": 1.28, "DD-r²SCAN": 1.38, "HISS": 1.45, "r²SCAN": 0.95}, "phonon_energy_meV": {"HSE06": 27, "DD-r²SCAN": 28, "HISS": 30, "r²SCAN": 24}, "Huang_Rhys_factor": {"HSE06": 40.0, "DD-r²SCAN": 42.0, "HISS": 42.0, "r²SCAN": 31.0}}, {"charge": -1, "net_spin_μB": 0, "structure_in_HSE06": "One Nb lies on a 7-fold site of Hf, with 7 O at 1.82 to 2.24 Å. One Sr lies on a 7-fold site of Hf, with 7 O at 2.26 to 2.44 Å. Those two atoms are 3.98 Å apart.", "relaxation_energy_eV": {"HSE06": 1.66, "DD-r²SCAN": 1.7, "HISS": 1.78, "r²SCAN": 1.42}, "phonon_energy_meV": {"HSE06": 28, "DD-r²SCAN": 29, "HISS": 30, "r²SCAN": 27}, "Huang_Rhys_factor": {"HSE06": 52.0, "DD-r²SCAN": 53.0, "HISS": 53.0, "r²SCAN": 45.0}}], "electron_capture": {"reaction": "Nb_Hf–Sr_Hf(0) + e⁻ → Nb_Hf–Sr_Hf(-1)", "centre": "neutral", "energy_released_eV": {"HSE06": 4.75, "DD-r²SCAN": 5.16, "HISS": 5.16, "r²SCAN": 4.28}, "barrier_rests_on_an_extended_curve_in": "r²SCAN", "Marcus's_barrier_eV": {"HSE06": 1.84, "DD-r²SCAN": 2.12, "HISS": 1.95, "r²SCAN": 2.02}, "emitted_light_eV": {"HSE06": 3.1, "DD-r²SCAN": 3.46, "HISS": 3.38, "r²SCAN": 2.86}, "its_width_at_0_K_eV": {"HSE06": 0.62, "DD-r²SCAN": 0.63, "HISS": 0.65, "r²SCAN": 0.59}, "direct_multiphonon_cross_section_at_300_K_cm²": {"HSE06": "under 1e-24", "DD-r²SCAN": "under 1e-24", "HISS": "under 1e-24", "r²SCAN": "under 1e-24"}, "in_HSE06": {"coupling_eV_per_u½Å": 0.025, "coupling_taken_at": "Nb_Hf–Sr_Hf(0)", "Sommerfeld_factor_at_300_K": 1.0}}, "hole_capture": {"reaction": "Nb_Hf–Sr_Hf(-1) + h⁺ → Nb_Hf–Sr_Hf(0)", "centre": "attractive", "energy_released_eV": {"HSE06": 0.97, "DD-r²SCAN": 1.42, "HISS": 1.42, "r²SCAN": 0.31}, "barrier_rests_on_an_extended_curve_in": "HSE06, DD-r²SCAN and r²SCAN", "barrier_on_the_curves_eV": {"HSE06": 0.02, "DD-r²SCAN": 0.0, "HISS": 0.0}, "Marcus's_barrier_eV": {"HSE06": 0.04, "DD-r²SCAN": 0.0, "HISS": 0.01, "r²SCAN": 0.16}, "absorbed_light_that_frees_the_carrier_eV": {"HSE06": 2.62, "DD-r²SCAN": 3.12, "HISS": 3.2, "r²SCAN": 1.73}, "doubts_on_the_cross_section": "A value over 1.4e-14 cm² passes what s-wave scattering allows at 300 K, so it only shows that the capture is very fast.", "direct_multiphonon_cross_section_at_300_K_cm²": {"HSE06": 2.4e-14, "DD-r²SCAN": 5.4e-14, "HISS": 5.4e-14, "r²SCAN": 5.7e-16}, "its_range_among_the_hybrids_in_decades": 0.4, "in_HSE06": {"coupling_eV_per_u½Å": 0.0088, "coupling_taken_at": "Nb_Hf–Sr_Hf(0)", "Sommerfeld_factor_at_300_K": 15.0, "coefficient_at_300_K_cm³_per_s": 1.6e-07, "cross_section_cm²": {"150 K": 4.5e-14, "450 K": 1.6e-14}, "its_activation_energy_near_300_K_eV": -0.02}}, "agreement_between_methods": {"the_level_lies": {"in the gap's lower half": "HSE06, DD-r²SCAN, HISS and r²SCAN"}, "the_lower_barrier_on_the_curves_is": {"the hole's": "HSE06, DD-r²SCAN, HISS and r²SCAN"}, "the_electron's_capture_is": {"inverted": "HSE06, DD-r²SCAN, HISS and r²SCAN"}, "the_hole's_capture_is": {"not inverted": "HSE06, HISS and r²SCAN", "inverted": "DD-r²SCAN"}, "range_of_λ_among_the_hybrids_as_percent_of_its_mean": 9}, "atoms_in_HSE06": {"orbital_that_takes_the_carrier": "By Löwdin's projections at x = 0.5 and one k-point, which can make like atoms differ, it has 47% on O9 (mostly p) and 34% on O14 (mostly p), and 7% on the half of the atoms that is furthest from the defect.", "bonds_and_near_distances_that_change_most_Å_from_0_to_-1": ["O9–O14 2.08 → 2.42", "Hf2–O15 2.106 → 2.242", "Hf3–O14 2.192 → 2.074", "O9–Sr1 2.364 → 2.258", "Hf2–O14 2.447 → 2.353", "Hf2–O9 2.029 → 1.941", "Hf1–O13 2.075 → 2.162"], "columns": "atom | place at x = 0, in Å from the defect's middle | move to x = 1, in Å | moments at x = 0 and 1, in μB | Bader charges likewise", "nearest_atoms": ["Nb1 | -1.39 1.39 0.20 | 0.00 -0.02 0.01 | 0.00 0.00 | 2.92 2.92", "Sr1 | 1.39 -1.39 -0.20 | 0.09 0.04 0.00 | 0.03 0.00 | 1.61 1.59", "O1 | 0.15 0.45 0.49 | 0.01 0.01 0.00 | 0.00 0.00 | -1.21 -1.20", "O2 | -0.30 2.84 -0.46 | -0.01 0.00 0.01 | 0.00 0.00 | -1.29 -1.29", "O3 | -2.06 -0.02 -1.17 | 0.00 -0.04 0.01 | 0.00 0.00 | -1.36 -1.37", "O4 | -2.94 2.43 1.14 | 0.00 -0.01 0.00 | 0.00 0.00 | -1.37 -1.37", "O5 | -0.73 1.98 2.10 | 0.00 -0.01 0.01 | 0.00 0.00 | -1.32 -1.32", "O6 | -2.53 2.40 -1.43 | 0.00 -0.03 0.01 | 0.00 0.00 | -1.38 -1.38", "O7 | -2.47 -0.20 1.40 | 0.00 0.00 0.00 | 0.00 0.00 | -1.39 -1.39", "O8 | 2.27 -2.89 1.33 | 0.01 0.00 0.01 | 0.00 0.00 | -1.40 -1.40", "O9 | -0.74 -2.33 -0.59 | 0.25 -0.06 0.01 | 0.51 0.00 | -1.03 -1.35", "O11 | 2.71 -2.95 -1.49 | 0.03 0.00 -0.01 | 0.00 0.00 | -1.39 -1.39", "O12 | 2.64 -0.14 1.50 | 0.03 0.02 0.02 | 0.00 0.00 | -1.40 -1.40", "Hf1 | -0.96 -1.66 -2.56 | 0.00 -0.06 0.12 | 0.00 0.00 | 2.74 2.74", "Hf2 | -1.46 -4.00 0.31 | 0.02 0.12 -0.11 | 0.00 0.00 | 2.76 2.75", "O13 | -1.67 -0.20 -3.86 | 0.00 -0.02 0.03 | 0.00 0.00 | -1.41 -1.41", "Hf3 | -3.20 -4.32 -2.87 | -0.01 0.04 0.03 | 0.02 0.00 | 2.77 2.76", "O15 | -2.51 -5.44 1.42 | 0.00 0.00 -0.02 | 0.00 0.00 | -1.41 -1.41"]}, "curves_in_HSE06": {"columns": "x | Q in u½Å | the cell's energy in eV above its own minimum, of Nb_Hf–Sr_Hf(0) | of Nb_Hf–Sr_Hf(-1). Brackets mark a point that the curve leaves out, as one charge's electrons are changing their state there or before it, and a dash one that wasn't obtained.", "points": ["-1.33 | -4.87 | 2.617 | (7.760)", "-1.00 | -3.67 | 1.418 | 5.884", "-0.68 | -2.48 | 0.619 | 4.065", "-0.35 | -1.29 | 0.159 | 2.575", "0.00 | 0.00 | 0.000 | 1.371", "0.25 | 0.92 | 0.072 | 0.758", "0.50 | 1.83 | 0.274 | 0.331", "0.75 | 2.75 | 0.578 | 0.082", "1.00 | 3.67 | (0.817) | 0.000", "1.33 | 4.87 | (0.949) | 0.136", "1.69 | 6.19 | (1.394) | 0.597", "2.06 | 7.54 | (2.175) | 1.399", "2.44 | 8.96 | (3.352) | 2.602"]}, "host_crystal": {"primitive_cell_Å": ["5.1136 0.0000 -0.0068", "0.0000 5.1816 0.0000", "-0.8647 0.0000 5.2237"], "supercell_matrix": [[-1, 2, -1], [1, 2, 1], [2, -1, -1]], "nearest_image_Å": 12.4, "means_over_directions_in_r²SCAN": {"optical_permittivity": 4.55, "static_permittivity": 17.6, "mean_longitudinal_optical_phonon_meV": 83}, "masses_of_one_band_and_valley_in_HSE06": {"electron": {"density_of_states": 1.6, "harmonic_mean": 1.3}, "hole": {"density_of_states": 3.1, "harmonic_mean": 2.7}}}, "notes_on_the_results": {"notes_with_values_in_HSE06_unless_they_name_another_method": ["Nb_Hf–Sr_Hf(0) is never the lowest charge (a negative U), by at least 0.03 eV: +1 and -1 are equal at 0.99 eV from the valence band's edge."]}, "run_times": ["HSE06 relaxation and search for lower electronic states in our DFT code, 3 runs (144 atoms): 29 to 34 s each on one H100.", "HSE06 in our DFT code: both charges' relaxations, the points of both curves, and the searches for lower electronic states (144 atoms): 245 s on one H100.", "HSE06 relaxation of the perfect supercell, and band edges in the primitive cell, in our DFT code (144 atoms): 19 s on one H200.", "HSE06 electron–phonon couplings with the band edges in our DFT code (144 atoms): 126 s on one H100.", "DD-r²SCAN in our DFT code: both charges' relaxations, the points of both curves, and the searches for lower electronic states (144 atoms): 342 s on one H100.", "DD-r²SCAN relaxation of the perfect supercell, and band edges in the primitive cell, in our DFT code (144 atoms): 17 s on one H200.", "HISS in our DFT code: both charges' relaxations, the points of both curves, and the searches for lower electronic states (144 atoms): 304 s on one H100.", "HISS relaxation of the perfect supercell, and band edges in the primitive cell, in our DFT code (144 atoms): 49 s on one H200.", "r²SCAN in our DFT code: both charges' relaxations, the points of both curves, and the searches for lower electronic states (144 atoms): 1,466 s on 32 vCPUs (AMD EPYC 9755).", "r²SCAN relaxation of the perfect supercell, and band edges in the primitive cell, in our DFT code (144 atoms): 20 s on 32 vCPUs (AMD EPYC)."]}